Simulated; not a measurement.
{"material": "amorphous W₆₄Fe₁₈P₁₁N₇", "nominal_atomic_percent": {"Fe": 18.0, "N": 7.0, "P": 11.0, "W": 64.0}, "how_its_cells_were_made": "The learned potential PET-OMat-S 1.0 cooled 6 melts of about 100 atoms (starting temperature 4200 to 4500 K) at 91 to 98 K/ps, with its pressure corrected to DFT's, to 45% of their starting temperature, and then to 300 K in a few ps. VASP, in r²SCAN at one k-point, with collinear spin from a ferromagnetic start, then relaxed each glass's atoms and volume at 0 K. Springs keep nitrogen atoms from pairing while a cell is hot, so a real melt might lose that nitrogen as gas. So fast a quench leaves more disorder than a real glass has, and the composition may really crystallise or unmix.", "cell": "Number 3 of 6. One cell's values scatter about the glass's.", "atoms_in_the_cell": {"Fe": 18, "N": 7, "P": 11, "W": 64}, "structure": {"method": "A learned potential's quench, relaxed in r²SCAN by VASP.", "cubic_cell_side_angstrom": 11.275, "positions_angstrom": {"Fe": [[11.18, 2.05, 0.73], [7.26, 2.26, 9.32], [2.16, 10.42, 2.99], [10.03, 10.04, 11.04], [7.52, 5.43, 6.86], [9.15, 2.44, 5.73], [4.3, 1.97, 6.69], [2.37, 5.55, 3.03], [5.29, 1.55, 10.64], [7.96, 9.9, 9.53], [6.62, 7.67, 9.05], [0.16, 3.27, 6.45], [3.62, 0.69, 9.24], [8.41, 7.65, 2.76], [7.78, 5.71, 9.76], [2.3, 2.81, 10.53], [7.31, 3.86, 4.61], [9.87, 9.73, 5.99]], "N": [[11.13, 9.38, 4.46], [6.14, 9.54, 8.7], [1.76, 1.52, 0.57], [10.6, 1.3, 2.47], [4.43, 5.07, 10.19], [10.41, 3.37, 4.9], [1.08, 1.66, 5.8]], "P": [[6.62, 4.21, 8.47], [5.99, 7.02, 6.65], [9.72, 0.43, 5.01], [4.95, 2.6, 1.36], [8.51, 5.43, 3.49], [3.59, 11.14, 6.92], [2.98, 1.02, 3.55], [7.3, 0.46, 10.72], [0.85, 3.95, 3.33], [8.67, 9.73, 1.65], [2.73, 10.3, 10.28]], "W": [[3.15, 9.28, 5.26], [9.0, 5.47, 1.13], [3.66, 4.87, 0.85], [9.15, 3.54, 8.07], [10.32, 5.78, 10.17], [9.54, 1.01, 9.81], [3.57, 9.09, 1.13], [7.22, 3.15, 2.13], [5.07, 2.07, 4.18], [10.23, 9.85, 8.48], [0.34, 7.98, 9.64], [7.98, 10.04, 4.12], [10.86, 6.15, 3.21], [5.89, 0.28, 8.31], [6.5, 6.03, 1.68], [0.11, 5.6, 7.83], [1.79, 6.9, 0.86], [0.08, 7.81, 5.91], [5.0, 4.37, 6.06], [10.76, 10.55, 2.81], [6.42, 6.18, 4.38], [4.56, 6.1, 8.37], [0.5, 4.59, 0.88], [9.73, 5.1, 5.72], [2.01, 1.75, 7.7], [3.05, 8.1, 9.82], [7.56, 1.32, 4.18], [4.55, 8.86, 7.56], [1.67, 10.02, 7.89], [4.68, 4.5, 3.38], [9.11, 3.3, 11.06], [9.84, 3.12, 2.95], [6.74, 2.51, 6.69], [1.33, 8.15, 3.43], [0.97, 10.92, 5.29], [2.44, 2.99, 5.01], [2.56, 2.87, 2.02], [6.28, 4.12, 11.11], [5.06, 6.97, 11.09], [2.56, 4.37, 7.35], [1.05, 9.76, 0.8], [5.5, 9.95, 10.69], [10.56, 7.8, 1.11], [6.29, 8.88, 1.84], [6.35, 0.4, 1.69], [8.89, 0.97, 1.38], [8.66, 7.54, 5.21], [4.21, 7.17, 2.73], [5.85, 8.64, 4.83], [3.66, 6.66, 5.4], [10.86, 1.0, 7.39], [9.23, 7.23, 7.87], [7.97, 7.9, 11.2], [5.72, 11.14, 5.69], [2.21, 5.45, 9.87], [2.19, 7.27, 7.48], [0.22, 3.27, 9.3], [3.51, 0.53, 0.82], [4.65, 10.48, 3.29], [4.41, 3.28, 8.99], [0.88, 0.55, 10.06], [7.46, 9.27, 7.05], [8.33, 0.45, 7.22], [1.25, 5.52, 5.33]]}}, "density": {"method": "The volume that VASP's r²SCAN gave after the learned potential's quench.", "known_error": "Against 31 measured amorphous metals it was 3% high on average, and its root-mean-square error in a change was 9%.", "g_per_cm3": 15.3}}